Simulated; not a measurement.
{"formula": "Ti6BiSb", "space_group": "Amm2", "property": "Bader charges", "method": {"name": "r²SCAN, with Bader's analysis of the density", "program": "our DFT code", "known_error": "In our tests on over 100 crystals, our DFT code's and VASP's mean charges of an element differed by 0.01 e in the median, and by about 0.3 e at most, in perchlorates, where our DFT code's match a calculation with all the electrons."}, "notes": ["Sites are numbered by element in the order of the structure's list, and are given only where an element's atoms differ by 0.05 e or more.", "A Bader charge is not an oxidation state: in a salt it's usually smaller, and in an alloy it also counts how the atoms share the space.", "Our own script averages the atoms' charges, and gives any maximum of the density on a bond between two like atoms of a non-metal or metalloid to those atoms.", "Electrons between the atoms, as in an electride, count as an atom's unless the density has a maximum there.", "The values leave out spin–orbit coupling.", "The remaining notes are on the crystal's structure and ground state.", "r²SCAN can give a metal moments that are too large, or that the real one lacks, and can choose the wrong order."], "caution": "The crystal's structure or ground state is in some doubt; see the notes after the results.", "values": {"mean_charges_e": {"Ti": 0.55, "Bi": -1.57, "Sb": -1.72}, "charges_of_unlike_sites_e": {"Ti1": 0.61, "Ti2": 0.59, "Ti3": 0.55, "Ti4": 0.49}, "mean_basin_volumes_Å3": {"Ti": 14.5, "Bi": 29.6, "Sb": 29.3}}, "structure": {"cell": {"a": 4.778, "b": 6.21, "c": 9.827}, "sites": [["Ti", "2a", 0, 0, 0], ["Ti", "2b", 0.5, 0, 0.2598], ["Ti", "4d", 0, 0.2349, 0.724], ["Ti", "4e", 0.5, 0.242, 0.5384], ["Bi", "2a", 0, 0, 0.4615], ["Sb", "2b", 0.5, 0, 0.7985]], "relaxed_in": "r²SCAN", "starting_structure": "a calculated one from the Alexandria database"}, "ground_state": {"method": "r²SCAN", "program": "our DFT code", "energy_above_hull_meV_per_atom": 27, "magnetic_order": "antiferromagnetic"}, "notes_on_the_results": {"notes": ["The remaining notes are on the crystal's structure and ground state.", "Another structure of this formula, one from our own calculations in space group F4_132, lies 18 meV per atom below the crystal.", "In its magnetic order, a distortion strains the crystal by up to 1.2% and shifts atoms by up to 0.05 Å, which is averaged out in the structure that is given."]}, "run_times": {"this_property": ["Our DFT code, r²SCAN single point with Bader charges (16 atoms, 336 k-points, spin-polarised): 5.2 min on 16 vCPUs (AMD EPYC)."]}}